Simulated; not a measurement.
{"formula": "SrZn(AsO4)(OH)", "space_group": "P2_12_12_1", "property": "refractive index and optical absorption", "method": {"name": "r²SCAN by independent particles, moved to HSE06's gap, without excitons, local fields, phonons or spin–orbit coupling", "program": "dft", "known_error": "In our tests on 54 crystals with direct gaps over 1.2 eV, it missed the refractive index measured below the gap by 3% on average, while Abbe numbers were about a quarter too high, and absorption near the edge was often only half the measured."}, "notes": ["The remaining notes are on the crystal's structure and ground state.", "The gap in r²SCAN is typically 20 to 30% too narrow, by our tests."], "values": {"refractive_index_at_long_wavelengths": 1.75, "electronic_permittivity": 3.06, "refractive_index_at_589_nm": 1.77, "refractive_index_at_589_nm_by_polarisation": {"along a": 1.77, "along b": 1.76, "along c": 1.78}, "birefringence_at_long_wavelengths": 0.015, "birefringence_at_589_nm": 0.016, "abbe_number": 55, "onset_of_direct_absorption_at_1_per_μm_eV": 5.8, "onset_above_band_gap_eV": 0.93, "onset_of_direct_absorption_at_10_per_μm_eV": 6.43, "direct_absorption_at_589_nm_per_μm": 0, "efficiency_of_an_ideal_solar_cell_0.5_μm_thick_by_direct_absorption_percent": 0.0}, "structure": {"cell": {"a": 6.035, "b": 7.656, "c": 9.276}, "sites": [["Sr", "4a", 0.0278, 0.1341, 0.1687], ["Zn", "4a", 0.2345, 0.268, 0.5094], ["H", "4a", 0.0144, 0.0031, 0.4917], ["As", "4a", 0.0136, 0.6217, 0.6841], ["O", "4a", 0.005, 0.1115, 0.4365], ["O", "4a", 0.0096, 0.9462, 0.9293], ["O", "4a", 0.0671, 0.7917, 0.5728], ["O", "4a", 0.2288, 0.1457, 0.725], ["O", "4a", 0.2392, 0.6078, 0.7931]], "relaxed_in": "r²SCAN", "starting_structure": "a calculated one from the Materials Project"}, "ground_state": {"method": "r²SCAN", "program": "dft", "energy_above_hull_meV_per_atom": 0, "magnetic_order": "none"}, "notes_on_the_results": {"notes": ["Every transition is moved up by 1.35 eV, which makes the least direct gap 4.87 eV, as in HSE06. That is also its band gap.", "The transition across r²SCAN's least direct gap, at Γ, is forbidden or nearly so: its Kane energy 2|p|²/m is under 0.01 eV. The first transition at that point whose mean Kane energy is 1 eV or more lies 1.05 eV higher.", "Direct absorption that is under 1 per μm, but can still matter in a thick piece, begins at the least direct gap of 4.87 eV.", "Some polarisation reaches 1 per μm at 5.65 eV, and at 5.89 eV all of them do, a spread of 0.25 eV. By axis, it is first reached at 5.65 eV along a, 5.89 eV along b and 5.75 eV along c.", "Up to 12 eV, the mean ε₂, smoothed by 0.1 eV, has a peak of 1.8 at 7.6 eV.", "The onsets share the error of HSE06's gap. In our tests on crystals other than halides to which it gave 4 to 6 eV, HSE06 missed 14 measured band gaps by 0.4 eV on average, nearly always too narrow, and 28 edges of absorption by as much, either way."]}, "run_times": {"this_property": ["HSE06 single point with band energies (36 atoms, 18 k-points, bands at 4 k-points): 55 s on 16 vCPUs (AMD EPYC).", "r²SCAN single point with independent-particle optics (36 atoms, 54 k-points, 253 bands, k·p interpolation between the k-points): 3.1 min on 4 vCPUs (AMD EPYC).", "r²SCAN single point with independent-particle optics (36 atoms, 54 k-points, 1 k-point for the optics, 79 empty bands): 32 s on 16 vCPUs (AMD EPYC).", "Together these used 36 vCPU-minutes."]}}